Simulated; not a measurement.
{"formula": "WN", "space_group": "Pnma", "property": "electric field gradients and quadrupole couplings", "method": {"name": "r²SCAN", "program": "dft", "known_error": "In our tests on 74 crystals, 83 quadrupole couplings of various elements lay typically 10% from the measured ones, and within 25% four times in five, though small ones can be far off."}, "notes": ["The gradients are for atoms at rest. Vzz is the tensor's principal value of largest size. A coupling is the size of eQVzz/h, for the isotope's tabulated quadrupole moment Q (Stone, IAEA, INDC(NDS)-0833, 2021).", "Spin–orbit coupling is left out, which can move the gradients at and beside W. In our tests it moved some heavy elements' by next to nothing, and Bi's in Bi₂Se₃ by over half.", "We haven't compared a gradient at W with measurement, so the known error doesn't cover it."], "caution": "Some of these results are doubtful; see the notes after them.", "values": {"sites": {"W": {"Vzz_1e21_V_per_m2": 3.95, "asymmetry": 0.91}, "N": {"Vzz_1e21_V_per_m2": 1.0, "asymmetry": 0.32, "Vzz_axis": "along a", "isotope": "14N", "quadrupole_coupling_size_MHz": 0.494, "highest_NQR_line_MHz": 0.41}}}, "structure": {"cell": {"a": 5.71, "b": 2.851, "c": 4.993}, "sites": [["W", "4c", -0.0026, 0.25, 0.2249], ["N", "4c", 0.2693, 0.25, 0.9176]], "relaxed_in": "r²SCAN", "starting_structure": "a calculated one from the Open Quantum Materials Database"}, "ground_state": {"method": "r²SCAN", "program": "dft", "energy_above_hull_meV_per_atom": 215, "magnetic_order": "none"}, "notes_on_the_results": {"notes": ["By Löwdin's projections, N's p orbital along the axis of Vzz holds 1.39 electrons, and the two across it 1.42 each on average. These counts move charge from anions to cations, so they compare only between sites with like neighbours, and to about 0.03 electron. In our tests an imbalance of under 0.2 electron followed the gradient poorly.", "At W, a coarser mesh of k-points may change the gradient by up to a quarter, or by 0.04 × 10²¹ V/m² where it is small.", "Where the asymmetry is near 1, Vzz's sign and axis say little.", "The remaining notes are on the crystal's structure and ground state.", "The crystal lies 215 meV per atom above another structure of this formula, one from OQMD in space group Pm-3m."]}, "run_times": {"this_property": ["r²SCAN single point with electric field gradients, 2 runs (8 atoms): 12 s (4,800 k-points) and 18 s (2,160 k-points) on 16 vCPUs.", "r²SCAN single point (8 atoms, 1,008 k-points): 26 s on 4 vCPUs (Intel Xeon).", "Together these used 9.7 vCPU-minutes."]}}